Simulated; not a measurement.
{"formula": "ZnInGaO4", "crystal": "ordered InGaZnO4", "space_group": "R3m", "property": "how much a point defect lowers the lattice thermal conductivity", "of": {"defect": "Ta on In's site", "site": "3a (0, 0, 0.2153)", "charge": 2, "unpaired_electrons": 0, "guest's_distance_from_that_site_in_r²SCAN_Å": 0.08, "masses_amu": {"Ta": 180.9, "In": 114.8}, "1e20_per_cm3_as_percent_of_the_atoms": 0.12}, "series": ["Defects on In's site in ordered InGaZnO4, at a charge of +2, as scatterers of heat", "Ta on In's site in ordered InGaZnO4, at each charge, as a scatterer of heat", "Ta on In's site in different crystals, at a charge of +2, as a scatterer of heat"], "method": {"programs": "VASP 6.6.1 for the forces, phono3py 4.13 for three-phonon scattering and the Boltzmann equation, FourPhonon 1.3 for four-phonon scattering, and our own scripts for the sum over the three lowest branches, isotope scattering (by Tamura's formula), relaxations, force constants and T-matrix", "steps": ["The defect's spin and starting structure were taken from a separate search of ours in VASP, among several structures. By that search's energies in r²SCAN, set against HSE06's band edges, this is its stable charge for Fermi levels from 0 to 2.92 eV above the valence-band top, in a gap of 3.03 eV.", "It was relaxed in r²SCAN in supercells of 63 and 175 sites, and from r²SCAN's structure in HSE06 and in PBEsol in 63, each at that method's own lattice constants, in a uniform background charge. Its distances and stretching constants are given for the large supercell in r²SCAN, and for the small one in the other two.", "In each of those, force constants were calculated for the guest and its first neighbours, and for any far-moved or spin-bearing atoms and their neighbours, by moves of ±0.02 Å, with symmetry used for equivalent atoms. In r²SCAN's small supercell that was done for the nearest 14 atoms, out to about the second neighbours, and every method takes the outer ones' part from there. HSE06 and PBEsol take the change from the small supercell to the large one from r²SCAN. Further out, to about 9 Å, the change in the force constants comes from the defect's strain and the pure crystal's third-order constants.", "Each phonon's rate of scattering is the T-matrix's, which holds to all orders for one defect in an endless crystal (after Mingo and others, 2010). It's averaged over the defect's orientations, multiplied by the concentration, and added to the phonon's other rates. A rate that is given for a frequency is a weighted mean over the phonons within about 12% of it, each scaled to it as the fourth power (or within about 20% and as the square, for the pure crystal's). So near a sharp resonance it can be far from the rate at that very frequency. Mass and bonds interfere, so their separate parts don't add up to the whole. A resonance here is a frequency at which one scattering channel's phase shift rises through an odd multiple of π/2, where that channel scatters as strongly as it can. It may be sharp or very broad, and is counted only if the shift goes on by at least 0.1π before it falls back. The shifts are found with the crystal's spectrum smoothed over about 0.2% of its highest frequency, so a resonance that needs a sharper feature of that spectrum, such as a flat band's edge, isn't counted. In 200 tests on coarser grids of frequencies and wavevectors, 96% gave the same result within 3%. In the others the lowest resonance moved by up to 60%, or was found on only one grid.", "The pure crystal was relaxed in each method, at 0 K and with no thermal expansion. HSE06's was relaxed in r²SCAN with the hybrid's change in the forces and stress added, as found in a supercell of 63 atoms.", "Its harmonic force constants come from moving each atom by ±0.02 Å, in r²SCAN in a supercell of 224 atoms. HSE06's and PBEsol's are those, plus the method's own difference from r²SCAN in 63 atoms. Each supercell has one k-point, away from Γ, and a cutoff of 420 eV. The dipoles' long-range part has VASP's Born charges in PBEsol, and the electronic permittivity in r²SCAN from our DFT code. It's multiplied by 1.07 in HSE06 and 0.89 in PBEsol, as fitted to their distant force constants.", "Its third- and fourth-order constants were fitted to the forces in small, randomly shaken supercells, in r²SCAN and in PBEsol. HSE06 has no fit of its own. It takes r²SCAN's, with the third order multiplied by 0.97, the ratio of the two methods' cubic forces in one shaken supercell.", "The conductivity is the lattice's alone, with three-phonon, four-phonon and natural isotope scattering, and is a mean over directions unless one is named. Relaxation times were summed over a mesh of 4,761 wavevectors, except in the three lowest branches, which our own script summed over 6,000 distinct ones that crowd towards Γ. There the three- and four-phonon rates are interpolated, with the three-phonon ones near Γ calculated on meshes two and four times as fine. For longer waves than were calculated, both are taken to fall as the square of the frequency. What the full solution of the Boltzmann equation adds to the relaxation times' result was taken from a mesh of 729 wavevectors, and the tunnelling between branches was added."], "known_error": "This method missed our pass mark against measurements at 300 K. For 11 impurities that give few free carriers, r²SCAN's added thermal resistivity is typically off by a factor of 1.6, either way, where the mark was 1.5. The worst three are off by 2.5 to 3, and the conductivity itself typically by 22%. Of 21 pairs of their samples that differ clearly, 15 are in the right order. A twelfth impurity gave no result. No oxide is in that check. It's much worse for dopants that give free carriers. For five in Si, 3C-SiC and GaN, the measured added resistivity is typically four times r²SCAN's, and can be far more, probably because the carriers' own scattering is left out. So these values aren't those of a crystal with that many free carriers. The change in the force constants is cut off beyond the nearest atoms, in every method alike. Against r²SCAN's own forces for a frozen sound wave, on ten dopants, that put the bonds' part of the scattering off by about 10% in the middle of the acoustic band, and by a typical factor of 1.5 (2.7 at worst) at the lowest frequencies tested, either way. Against published calculations of 12 defects, r²SCAN's added resistivity is within 40% for nine. For three shallow dopants it's about two to four times smaller than theirs, which we haven't explained."}, "results": {"r²SCAN": {"mean_conductivity_at_300_K_without_free_carriers_W_per_m_K": {"pure": 24.6, "1e17 per cm³": 24.6, "1e18 per cm³": 24.6, "1e19 per cm³": 23.9, "1e20 per cm³": 20.1, "1e21 per cm³": 12.4}, "defects_per_cm3_that_lower_it_by": {"a tenth": 4.1e+19, "half": "over 1e21"}, "with_1e20_defects_per_cm3": {"fall_at_300_K_percent": 18, "added_thermal_resistivity_at_300_K_m_K_per_kW": 9.1, "conductivity_at_300_K_with_part_of_the_scattering_W_per_m_K": {"the change of mass alone": 23.0, "the change of the bonds alone": 21.1}, "other_conductivities_W_per_m_K": {"across c, at 300 K": {"pure": 27.8, "with_defects": 22.2}, "along c, at 300 K": {"pure": 18.2, "with_defects": 15.9}, "at 200 K": {"pure": 43.5, "with_defects": 32.4}, "at 400 K": {"pure": 17.2, "with_defects": 14.8}, "at 600 K": {"pure": 10.6, "with_defects": 9.58}, "with boundaries that limit free paths to 20 nm, at 300 K": {"pure": 5.76, "with_defects": 4.93}, "with boundaries that limit free paths to 100 nm, at 300 K": {"pure": 10.4, "with_defects": 8.21}, "with boundaries that limit free paths to 1000 nm, at 300 K": {"pure": 17.0, "with_defects": 13.1}}, "below_which_half_of_the_heat_is_carried_by_relaxation_times_at_300_K": {"frequency_THz": {"pure": 1.7}, "free_path_nm": {"pure": 180}}, "mean_scattering_rates_of_phonons_at_300_K_per_ns": {"0.5 THz": {"by_the_defects": 0.021, "by_their_mass_alone": 0.0054, "by_their_bonds_alone": 0.016, "in_the_pure_crystal": 1.8}, "1 THz": {"by_the_defects": 0.35, "by_their_mass_alone": 0.095, "by_their_bonds_alone": 0.23, "in_the_pure_crystal": 8.0}, "1.5 THz": {"by_the_defects": 3.1, "by_their_mass_alone": 0.63, "by_their_bonds_alone": 1.6, "in_the_pure_crystal": 21}, "2 THz": {"by_the_defects": 39, "by_their_mass_alone": 4.7, "by_their_bonds_alone": 34, "in_the_pure_crystal": 37}, "3 THz": {"by_the_defects": 74, "by_their_mass_alone": 14, "by_their_bonds_alone": 54, "in_the_pure_crystal": 130}, "4 THz": {"by_the_defects": 73, "by_their_mass_alone": 27, "by_their_bonds_alone": 73, "in_the_pure_crystal": 170}}}, "lowest_resonance": {"frequency_THz": 1.9}, "the_guest's_neighbours": [{"to": "3 O", "distance_Å": 1.99, "stretching_constant_eV_per_Å2": 8.5}, {"to": "3 O", "distance_Å": 2.05, "stretching_constant_eV_per_Å2": 4.5}], "In's_neighbours_in_the_pure_crystal": [{"to": "6 O", "distance_Å": 2.19, "stretching_constant_eV_per_Å2": 4.3}], "principal_stiffnesses_against_moving_that_atom_alone_eV_per_Å2": {"Ta": [17.1, 28.1, 28.1], "In in the pure crystal": [10.3, 19.5, 19.5]}}, "HSE06": {"mean_conductivity_at_300_K_without_free_carriers_W_per_m_K": {"pure": 25.5, "1e17 per cm³": 25.5, "1e18 per cm³": 25.4, "1e19 per cm³": 24.6, "1e20 per cm³": 20.6, "1e21 per cm³": 12.6}, "defects_per_cm3_that_lower_it_by": {"a tenth": 3.7e+19, "half": 9.7e+20}, "with_1e20_defects_per_cm3": {"fall_at_300_K_percent": 19, "added_thermal_resistivity_at_300_K_m_K_per_kW": 9.4, "conductivity_at_300_K_with_part_of_the_scattering_W_per_m_K": {"the change of mass alone": 23.7, "the change of the bonds alone": 21.6}, "other_conductivities_W_per_m_K": {"across c, at 300 K": {"pure": 28.7, "with_defects": 22.6}, "along c, at 300 K": {"pure": 19.1, "with_defects": 16.5}, "at 200 K": {"pure": 44.8, "with_defects": 32.8}, "at 400 K": {"pure": 17.8, "with_defects": 15.1}, "at 600 K": {"pure": 11.0, "with_defects": 9.84}, "with boundaries that limit free paths to 20 nm, at 300 K": {"pure": 5.88, "with_defects": 4.99}, "with boundaries that limit free paths to 100 nm, at 300 K": {"pure": 10.7, "with_defects": 8.28}, "with boundaries that limit free paths to 1000 nm, at 300 K": {"pure": 17.4, "with_defects": 13.2}}, "below_which_half_of_the_heat_is_carried_by_relaxation_times_at_300_K": {"frequency_THz": {"pure": 1.7}, "free_path_nm": {"pure": 180}}, "mean_scattering_rates_of_phonons_at_300_K_per_ns": {"0.5 THz": {"by_the_defects": 0.021, "by_their_mass_alone": 0.0051, "by_their_bonds_alone": 0.015, "in_the_pure_crystal": 1.7}, "1 THz": {"by_the_defects": 0.35, "by_their_mass_alone": 0.09, "by_their_bonds_alone": 0.24, "in_the_pure_crystal": 8.2}, "1.5 THz": {"by_the_defects": 3.0, "by_their_mass_alone": 0.6, "by_their_bonds_alone": 1.6, "in_the_pure_crystal": 20}, "2 THz": {"by_the_defects": 51, "by_their_mass_alone": 3.7, "by_their_bonds_alone": 29, "in_the_pure_crystal": 35}, "3 THz": {"by_the_defects": 76, "by_their_mass_alone": 14, "by_their_bonds_alone": 60, "in_the_pure_crystal": 120}, "4 THz": {"by_the_defects": 79, "by_their_mass_alone": 27, "by_their_bonds_alone": 79, "in_the_pure_crystal": 170}}}, "lowest_resonance": {"frequency_THz": 1.9}, "the_guest's_neighbours": [{"to": "3 O", "distance_Å": 1.99}, {"to": "3 O", "distance_Å": 2.03}], "In's_neighbours_in_the_pure_crystal": [{"to": "6 O", "distance_Å": 2.19, "stretching_constant_eV_per_Å2": 4.1}], "principal_stiffnesses_against_moving_that_atom_alone_eV_per_Å2": {"Ta": [17.6, 28.7, 28.7], "In in the pure crystal": [10.3, 19.5, 19.5]}}, "PBEsol": {"mean_conductivity_at_300_K_without_free_carriers_W_per_m_K": {"pure": 23.3, "1e17 per cm³": 23.3, "1e18 per cm³": 23.2, "1e19 per cm³": 22.5, "1e20 per cm³": 18.8, "1e21 per cm³": 11.4}, "defects_per_cm3_that_lower_it_by": {"a tenth": 3.7e+19, "half": 9.3e+20}, "with_1e20_defects_per_cm3": {"fall_at_300_K_percent": 19, "added_thermal_resistivity_at_300_K_m_K_per_kW": 10, "conductivity_at_300_K_with_part_of_the_scattering_W_per_m_K": {"the change of mass alone": 21.8, "the change of the bonds alone": 19.8}, "other_conductivities_W_per_m_K": {"across c, at 300 K": {"pure": 26.2, "with_defects": 20.7}, "along c, at 300 K": {"pure": 17.5, "with_defects": 15.1}, "at 200 K": {"pure": 41.0, "with_defects": 30.0}, "at 400 K": {"pure": 16.3, "with_defects": 13.8}, "at 600 K": {"pure": 10.2, "with_defects": 9.12}, "with boundaries that limit free paths to 20 nm, at 300 K": {"pure": 5.48, "with_defects": 4.65}, "with boundaries that limit free paths to 100 nm, at 300 K": {"pure": 9.81, "with_defects": 7.66}, "with boundaries that limit free paths to 1000 nm, at 300 K": {"pure": 16.0, "with_defects": 12.2}}, "below_which_half_of_the_heat_is_carried_by_relaxation_times_at_300_K": {"frequency_THz": {"pure": 1.6}, "free_path_nm": {"pure": 190}}, "mean_scattering_rates_of_phonons_at_300_K_per_ns": {"0.5 THz": {"by_the_defects": 0.026, "by_their_mass_alone": 0.006, "by_their_bonds_alone": 0.02, "in_the_pure_crystal": 1.9}, "1 THz": {"by_the_defects": 0.46, "by_their_mass_alone": 0.11, "by_their_bonds_alone": 0.31, "in_the_pure_crystal": 8.4}, "1.5 THz": {"by_the_defects": 6.3, "by_their_mass_alone": 0.71, "by_their_bonds_alone": 2.4, "in_the_pure_crystal": 22}, "2 THz": {"by_the_defects": 29, "by_their_mass_alone": 8.4, "by_their_bonds_alone": 49, "in_the_pure_crystal": 40}, "3 THz": {"by_the_defects": 73, "by_their_mass_alone": 14, "by_their_bonds_alone": 48, "in_the_pure_crystal": 120}, "4 THz": {"by_the_defects": 75, "by_their_mass_alone": 21, "by_their_bonds_alone": 74, "in_the_pure_crystal": 190}}}, "lowest_resonance": {"frequency_THz": 1.7}, "the_guest's_neighbours": [{"to": "3 O", "distance_Å": 1.99}, {"to": "3 O", "distance_Å": 2.05}], "In's_neighbours_in_the_pure_crystal": [{"to": "6 O", "distance_Å": 2.19, "stretching_constant_eV_per_Å2": 4.1}], "principal_stiffnesses_against_moving_that_atom_alone_eV_per_Å2": {"Ta": [16.2, 26.6, 26.6], "In in the pure crystal": [9.7, 18.4, 18.4]}}}, "agreement": "At 300 K, 1e20 of these defects per cm³ lower the mean conductivity by 18% in r²SCAN, 19% in HSE06 and 19% in PBEsol. So the methods agree closely on the added resistivity, whose largest value is 1.13 times the smallest. Beside that of the In that it replaces, the guest's mean stiffness is 49% higher in r²SCAN, 52% higher in HSE06 and 49% higher in PBEsol. In every method the change of the bonds alone scatters more than that of mass. The lowest resonance is at 1.9 THz in r²SCAN, 1.9 THz in HSE06 and 1.7 THz in PBEsol.", "structure": {"host": {"cell_in_Å": {"r²SCAN": {"a": 3.317, "c": 25.809}, "HSE06": {"a": 3.313, "c": 25.837}, "PBEsol": {"a": 3.317, "c": 25.791}}, "sites_in_r²SCAN": [["Zn", "3a", 0.0, 0.0, -0.0004], ["In", "3a", 0.0, 0.0, 0.2153], ["Ga", "3a", 0.0, 0.0, 0.4313], ["O", "3a", 0.0, 0.0, 0.0973], ["O", "3a", 0.0, 0.0, 0.3548], ["O", "3a", 0.0, 0.0, 0.507], ["O", "3a", 0.0, 0.0, 0.9232]], "starting_structure": "a calculated one from the Materials Project"}, "the_guest's_place_in_r²SCAN_as_fractions_of_the_cell": [0.0, 0.0, 0.218], "nearby_atoms_in_r²SCAN_in_Å_from_the_guest_with_x_along_a_and_y_in_the_plane_of_a_and_b": [["Ta", 0.0, 0.0, 0.0], ["O", -1.49, 0.86, 0.99], ["O", 0.0, -1.72, 0.99], ["O", 1.49, 0.86, 0.99], ["O", -1.49, -0.86, -1.11], ["O", 0.0, 1.72, -1.11], ["O", 1.49, -0.86, -1.11], ["O", 0.0, 0.0, -3.19], ["In", 1.68, -2.89, -0.09], ["In", 1.66, 2.9, -0.09], ["In", -1.66, 2.9, -0.09], ["In", 3.34, -0.01, -0.09], ["In", -3.34, -0.01, -0.09], ["In", -1.68, -2.89, -0.09]]}, "notes": {"on all the methods": ["These values are for this defect alone, spread at random, with no clusters or precipitates. The higher concentrations may be far more than the crystal can dissolve.", "A charged defect comes with free carriers or with other defects that balance its charge, and their own scattering is left out, as is any heat that carriers conduct. For a shallow dopant, the free carriers can scatter more than the dopant does.", "The charge's pull on the ions is included only within the supercell. In 16 tests in r²SCAN, carrying it on to 11 Å by Coulomb's law typically raised the added resistivity by about 10% (from −4 to +21%), so it's probably a little low here, unless other charges screen that pull. The rates at the lowest frequencies typically rose by half, and at most nearly threefold, while some others fell. In 56 more tests it moved the lowest resonance by over 10% in about a tenth, and at most by a factor of two.", "In r²SCAN the defect has less symmetry in the small supercell than in the large one. So where HSE06 and PBEsol split neighbours or stiffnesses that are alike in r²SCAN, that's probably their small supercell's doing.", "Spin–orbit coupling is left out.", "In r²SCAN, the added resistivity at 1e20 per cm³ changes by 0.15% without the finest mesh of wavevectors, by relaxation times, and by 12% if the second neighbours' own force constants come from the strain alone.", "The real material's atoms are disordered, which scatters phonons strongly. This ordered model conducts much better, so a defect lowers its conductivity by a larger share.", "The pure crystal's own force constants and scattering rates were calculated once beforehand, in 1,491 core-hours, which the runs below leave out.", "VASP prints its BRMIX warning once in a charged cell's first, rough run, since that starts from neutral atoms' density. That one is harmless."]}, "run_times": ["r²SCAN relaxation in VASP (63 atoms): 941 s on 16 vCPUs (AMD EPYC).", "r²SCAN force constants in VASP, 2 runs (63 atoms): 2,743 to 3,232 s each on 16 vCPUs (AMD EPYC, Intel Xeon).", "the change in the force constants, and the supercell's stability, 4 runs: 2 s each on 4 vCPUs (AMD EPYC, Intel Xeon).", "r²SCAN relaxation in VASP, 2 runs (175 atoms): 953 to 1,752 s each on 32 vCPUs (AMD EPYC).", "r²SCAN force constants in VASP, 3 runs (175 atoms): 2,760 to 4,141 s each on 32 vCPUs (AMD EPYC).", "the T-matrix, and the Boltzmann equation in phono3py, 3 runs: 174 to 345 s each on 16 vCPUs (AMD EPYC).", "the scattering's phase shifts, for any resonances, 3 runs: 73 to 99 s each on 16 vCPUs (Intel Xeon).", "HSE06 relaxation in VASP (63 atoms): 935 s on 16 vCPUs (AMD EPYC).", "HSE06 force constants in VASP, 5 runs (63 atoms): 2,335 to 2,817 s each on 16 vCPUs (AMD EPYC, Intel Xeon).", "PBEsol relaxation in VASP (63 atoms): 158 s on 16 vCPUs (Intel Xeon).", "PBEsol force constants in VASP (63 atoms): 1,746 s on 16 vCPUs (AMD EPYC)."]}